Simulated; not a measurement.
{"formula": "ZrIn3", "space_group": "I4/mmm", "property": "phonon spectrum", "method": {"name": "harmonic phonons by finite displacements in r²SCAN", "program": "Our DFT code for the forces and phonopy 4.13 for the interpolation, with our own scripts for the force constants and sums", "known_error": "In our tests on crystals that r²SCAN makes metals without moments, the entropy at 298 K was typically 2% from the measured one and at worst 13% too low (13 crystals), the highest optical frequency at Γ, without any longitudinal shift, typically 4% and at worst 14% (14), and the zone's boundary wasn't tested."}, "notes": ["The force constants are from frozen waves at 10 distinct wavevectors, on a superlattice that is at least 12 Å across.", "The electrons are smeared by 0.15 eV, which weakens any anomaly that comes from the Fermi surface.", "The sums over the modes are given whether or not the crystal survives to each temperature, and leave out anharmonicity, thermal expansion and the electrons' part.", "The k-points can move a metal's low modes far: in our tests a denser mesh raised one by half in one metal, and made a large imaginary one real in another.", "An instability that the Fermi surface causes between the calculated wavevectors could be missed, as could a weak one to a uniform strain.", "The Debye temperature is that of a Debye spectrum with the same mean frequency, and can lie far from the usual one, which rests on the sound waves.", "The dispersion's lines are in the reciprocal axes of the conventional cell, and run from Γ up to the wave that doubles the primitive cell. A point with * is interpolated, which is least sure for the lowest branches, and can make a real mode imaginary.", "Wavevectors q are in the reciprocal axes of the conventional cell."], "caution": "The crystal's structure or ground state is in some doubt; see the notes after the results.", "values": {"has_imaginary_modes": false, "highest_frequency_cm-1": 195, "optical_frequencies_at_gamma_cm-1": [76, 76, 79, 91, 144, 144, 163, 185, 185], "frequencies_at_zone_boundary_cm-1": {"q = (1/2, 1/2, 0)": [55, 55, 70, 74, 84, 96, 101, 144, 162, 172, 192, 195], "q = (0, 0, 1)": [58, 58, 70, 70, 96, 100, 110, 143, 143, 159, 193, 193], "q = (1/2, 0, 1/2)": [59, 92, 102, 103, 109, 119, 130, 131, 143, 151, 156, 166]}, "dispersion_cm-1": {"(ζ, 0, 0)": {"ζ = 0": [0, 0, 0, 76, 76, 79, 91, 144, 144, 163, 185, 185], "ζ = 1/4*": [40, 61, 77, 89, 94, 100, 103, 134, 143, 156, 176, 177], "ζ = 1/2": [62, 91, 102, 103, 109, 120, 129, 134, 142, 152, 155, 168], "ζ = 3/4*": [71, 77, 81, 93, 94, 111, 121, 134, 140, 156, 178, 183], "ζ = 1": [58, 58, 70, 70, 96, 100, 110, 143, 143, 159, 193, 193]}, "(ζ, ζ, 0)": {"ζ = 0": [0, 0, 0, 76, 76, 79, 91, 144, 144, 163, 185, 185], "ζ = 1/8*": [26, 30, 67, 76, 88, 91, 100, 134, 148, 159, 174, 186], "ζ = 1/4": [45, 51, 74, 92, 102, 108, 119, 131, 150, 157, 158, 190], "ζ = 3/8*": [53, 66, 72, 74, 94, 103, 105, 144, 151, 168, 181, 193], "ζ = 1/2": [55, 55, 70, 74, 84, 96, 101, 144, 162, 172, 192, 195]}, "(0, 0, ζ)": {"ζ = 0": [0, 0, 0, 76, 76, 79, 91, 144, 144, 163, 185, 185], "ζ = 1/4*": [21, 21, 34, 76, 76, 91, 92, 144, 144, 163, 186, 186], "ζ = 1/2": [40, 40, 65, 74, 74, 94, 107, 143, 143, 163, 189, 189], "ζ = 3/4*": [53, 53, 71, 71, 89, 96, 111, 143, 143, 161, 192, 192], "ζ = 1": [58, 58, 70, 70, 96, 100, 110, 143, 143, 159, 193, 193]}}, "density_of_states": {"bin_width_cm-1": 10, "percent_of_modes": [0, 0, 0, 1, 1, 5, 6, 7, 6, 13, 9, 5, 6, 5, 7, 9, 6, 4, 6, 3]}, "mean_frequency_cm-1": 118, "mean_frequency_by_element_cm-1": {"Zr": 148, "In": 107}, "debye_temperature_of_the_mean_frequency_K": 226, "widest_gap_cm-1": 0, "zero_point_energy_meV_per_atom": 21.9, "vibrational_free_energy_meV_per_atom": {"50 K": 21, "100 K": 15, "200 K": -11, "298 K": -48, "600 K": -207, "1000 K": -477}, "vibrational_entropy_J_per_K_mol_atoms": {"50 K": 5.7, "100 K": 16.6, "200 K": 31.7, "298 K": 41.2, "600 K": 58.3, "1000 K": 71.0}, "isochoric_heat_capacity_J_per_K_mol_atoms": {"50 K": 11.2, "100 K": 19.5, "200 K": 23.4, "298 K": 24.2, "600 K": 24.8, "1000 K": 24.9}, "isochoric_specific_heat_at_298_K_J_per_g_K": 0.222, "mean_on_site_force_constant_N_per_m": {"Zr": 126, "In": 87}, "rms_displacement_along_one_axis_at_298_K_Å": {"Zr": 0.075, "In": 0.092}, "rms_displacement_along_one_axis_at_0_K_Å": {"Zr": 0.037, "In": 0.04}, "rms_displacement_by_axis_at_298_K_Å": {"Zr": {"c": 0.072, "perpendicular to c": 0.076}, "In": {"c": 0.099, "perpendicular to c": 0.089}}}, "structure": {"cell": {"a": 4.255, "c": 9.888}, "sites": [["Zr", "2a", 0, 0, 0], ["In", "2b", 0, 0, 0.5], ["In", "4d", 0, 0.5, 0.25]], "relaxed_in": "r²SCAN", "starting_structure": "a calculated one from the Materials Project"}, "ground_state": {"method": "r²SCAN", "program": "our DFT code", "energy_above_hull_meV_per_atom": 0, "magnetic_order": "none"}, "notes_on_the_results": {"notes": ["The zone's boundary is listed only where a wave doubles the cell. The softest mode there has 100% of its kinetic energy on In, and moves the atoms mostly perpendicular to c. In moves furthest.", "The spectrum has no gap wider than 6 cm⁻¹.", "The remaining notes are on the crystal's structure and ground state.", "Only estimates put some other structures of this formula higher, so one may still be lower. They rest partly on a stored DFT result in ABINIT's r²SCAN, shifted by a fit to the scale of our DFT code's r²SCAN, and partly on a structure that a learned potential relaxed, and DFT didn't."]}, "run_times": {"this_property": ["Our DFT code, r²SCAN single point (4 atoms, 2,048 k-points): 15 s on 4 vCPUs (AMD EPYC).", "Our DFT code, r²SCAN single point, 28 runs: from 27 s (4 atoms, 2,048 k-points) to 1.8 min (16 atoms, 512 k-points) on 16 vCPUs (AMD EPYC), summing to 28 min.", "phonopy, phonon spectrum and thermal properties from given force constants (4 atoms): 2 s on 4 vCPUs (AMD EPYC).", "phonopy, phonon density of states from given force constants (4 atoms): 1 s on 4 vCPUs (AMD EPYC).", "phonopy, phonon dispersion from given force constants (4 atoms): 1 s on 4 vCPUs (AMD EPYC).", "Together these used 7.4 vCPU-hours."]}}